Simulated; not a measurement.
{"material": "TiGe₂ on GaP(001)", "family": "semiconductors under one contact", "design": {"semiconductor": "GaP", "face": "(001)", "contact": "TiGe2"}, "name": "TiGe₂ on GaP(001)", "semiconductor": "GaP", "semiconductor_face": "(001)", "contact": "TiGe2", "contact_structure": "C54", "contact_space_group": "Fddd", "spin": "none, so any magnetic order is left out", "terminating_element": null, "segregated_element": null, "method": "Periodic cells of alternating semiconductor and contact, each with two interfaces and its own orientation of the contact, which takes the strain. The learned potential PET-MAD chose each cell's endings and arrangement. Our DFT code then relaxed all but the semiconductor's middle in r²SCAN (PAW, 480 eV). A barrier joins r²SCAN's Fermi level to the bulk's HSE06 band edges through the electrostatic potential in that middle, with spin–orbit coupling in the valence edge. It and the interface energy are means of the cell's two interfaces. The interface energy is against the bulk semiconductor and the strained contact, whose strain energy is the learned potential's, at the chemical potentials given, which are in the middle of any range that is left free, and against the pure element for any added atoms. That with no reservoir has each cell at the potentials that favour it least, of those that the two crystals allow. A relaxation has settled once its forces are under 0.12 eV/Å and the next step promises under 0.03 eV, or once they are under 0.35 eV/Å and two steps have gained under 0.03 eV.", "check_against_measurements": {"summary": "The calculated electron barriers were compared with 84 published values, for cleanly laid metals and a few silicides on 16 semiconductors, and their difference between two semiconductors under one contact was 0.42 eV off (root mean square), or 0.38 eV without two partly finished cases. Diamond, SiC, GaN and ZnO were then set aside, as their barriers had been 0.6 to 1.2 eV off in separate checks of changing the contact, and on the other eleven it was 0.30 eV off, against 0.58 eV for predicting none, with barriers that were 0.16 eV too low on average, and nearly 0.4 eV on ZnS, ZnTe and CdTe. The difference between two contacts on one III–V crystal was worse than predicting none, and so was that between two nitrides or other such compounds on Si or Ge. On Ge, counting a later comparison, six of the seven contacts that were calculated under 0.35 eV measure 0.49 to 0.60. The ordered alloys, InAs, GaSb, AlSb, AlP, BP, BAs, BeTe, CdSe, the polar faces of CdS, compound contacts on any of these but Si and Ge, hole barriers, interface energies and the effect of changing the face are unchecked.", "properties": {"electron barrier": {"bar": "missed, with an error in a change of 0.42 eV, against a bar of 0.40 and 1.50 for predicting no change, once two partly finished cases are counted", "least_change_taken_as_resolved": "0.45 eV"}}, "failed": {"a barrier's change between two contacts on one III–V crystal": "an error in a change of 0.22 eV, against a bar of 0.40 and 0.17 for predicting no change", "a barrier's change between two nitrides or other such compounds on Si or Ge": "an error in a change of 0.36 eV, against a bar of 0.40 and 0.26 for predicting no change"}}, "notes": ["every interface is clean and at 0 K; the search lets the outer 3 to 4 Å of each crystal mix, which for a reactive metal can take up most or all of the contact, as that may be only 11 Å thick", "the search is short and can miss the lowest arrangement, and the barriers have no image lowering or band bending", "the k-mesh is shifted to leave out the zone's centre, so states at a band's very edge aren't sampled; a negative barrier means that the Fermi level lies in the band, and its size is rough", "VASP supplied the band edges' small steps from the k-mesh to the true extrema, and the spin–orbit shift"], "caution": "Some of these results are doubtful; see the notes after them.", "electron_barrier_eV": 1.14, "hole_barrier_eV": 1.1, "hse06_band_gap_eV": 2.23, "interface_energy_J_per_m2": 0.89, "interface_energy_with_no_reservoir_J_per_m2": 1.59, "values_are": "means over the cells", "cells_without_a_result": 0, "barrier_standard_error_eV": 0.12, "barrier_standard_error_is": "from these cells' scatter", "chemical_potentials_against_the_elements_eV": {"Ga": -0.53, "P": -0.53, "Ti": -0.6, "Ge": -0.3}, "cells": [{"contact_face": "(111)", "contact_strains_percent": [-2.9, -5.9], "area_angstrom2": 89.1, "formula": "Ga54Ge47P61Ti34", "electron_barrier_eV": 1.25, "hole_barrier_eV": 0.98, "interface_energy_J_per_m2": 0.51, "rough_electron_barriers_at_the_semiconductors_upper_and_lower_faces_from_the_field_in_its_middle_eV": [1.44, 1.07], "k_mesh": [4, 2, 1], "largest_force_eV_per_angstrom": 0.092, "relaxation_settled": true, "thickest_mixed_layer_angstrom": 1.8, "contact_atoms": 81, "contact_atoms_over_3.6_angstrom_from_the_semiconductors": 44, "structure_from_the_learned_potential": {"lattice_angstrom": [[7.707, 0.0, 0.0], [0.0, 11.561, 0.0], [1.431, 1.081, 39.823]], "species": ["Ge", "Ge", "Ge", "Ge", "Ge", "Ge", "Ge", "Ge", "Ge", "Ge", "Ge", "Ti", "Ti", "Ge", "Ti", "Ti", "Ti", "Ti", "Ti", "Ti", "P", "P", "P", "P", "Ti", "P", "P", "P", "Ga", "Ga", "Ga", "Ga", "Ga", "Ga", "P", "P", "P", "P", "P", "P", "Ga", "Ga", "Ga", "Ga", "Ga", "Ga", "P", "P", "P", "P", "P", "P", "Ga", "Ga", "Ga", "Ga", "Ga", "Ga", "P", "P", "P", "P", "P", "P", "Ga", "Ga", "Ga", "Ga", "Ga", "Ga", "P", "P", "P", "P", "P", "P", "Ga", "Ga", "Ga", "Ga", "Ga", "Ga", "P", "P", "P", "P", "P", "P", "Ga", "Ga", "Ga", "Ga", "Ga", "Ga", "P", "P", "P", "P", "P", "P", "Ga", "Ga", "Ga", "Ga", "Ga", "Ga", "P", "P", "P", "P", "P", "P", "Ga", "Ga", "Ga", "Ga", "Ga", "Ga", "P", "P", "P", "P", "P", "P", "Ga", "Ga", "Ga", "Ga", "Ga", "Ga", "Ti", "P", "P", "P", "P", "P", "Ti", "Ti", "Ti", "Ti", "P", "Ti", "Ti", "Ti", "Ti", "Ge", "Ge", "Ge", "Ge", "Ge", "Ge", "Ge", "Ge", "Ge", "Ge", "Ge", "Ge", "Ge", "Ge", "Ge", "Ti", "Ti", "Ti", "Ti", "Ti", "Ti", "Ti", "Ti", "Ge", "Ge", "Ge", "Ge", "Ge", "Ge", "Ge", "Ge", "Ge", "Ge", "Ge", "Ge", "Ge", "Ge", "Ge", "Ge", "Ti", "Ti", "Ti", "Ti", "Ti", "Ti", "Ti", "Ti", "Ge", "Ge", "Ge", "Ge"], "cartesian_positions_angstrom": [[1.741, 9.408, -17.015], [5.665, 0.797, -17.007], [5.638, 6.547, -16.882], [1.697, 3.737, -16.837], [4.126, 10.364, -16.715], [0.318, 1.565, -16.519], [7.954, 7.307, -16.324], [4.083, 4.469, -16.368], [3.393, 7.536, -15.62], [3.397, 1.868, -15.63], [7.271, 4.73, -15.311], [1.986, 11.339, -15.316], [5.636, 8.605, -15.285], [7.25, 10.549, -15.257], [5.782, 2.688, -15.228], [1.909, 5.618, -14.98], [1.19, 8.68, -14.429], [4.888, 11.394, -14.476], [4.941, 5.622, -14.314], [1.004, 2.521, -14.303], [3.418, 9.586, -14.16], [6.765, 0.998, -13.657], [5.853, 7.532, -13.057], [1.812, 0.481, -12.976], [3.762, 2.018, -13.081], [2.16, 4.096, -12.931], [5.74, 3.793, -12.884], [1.964, 7.114, -12.839], [3.927, 11.236, -11.931], [3.938, 7.592, -11.619], [0.028, 0.154, -11.536], [-0.007, 7.565, -11.601], [0.065, 3.864, -11.58], [3.919, 3.998, -11.301], [7.654, 9.637, -10.37], [3.808, 9.567, -10.309], [3.857, 1.836, -10.316], [7.709, 1.993, -10.144], [7.708, 5.738, -10.148], [3.924, 5.857, -10.022], [1.867, 9.646, -8.933], [5.758, 9.636, -8.929], [5.744, 1.94, -8.864], [1.968, 1.913, -8.866], [1.919, 5.781, -8.787], [5.848, 5.762, -8.721], [5.766, 11.549, -7.535], [1.925, 11.543, -7.522], [1.91, 7.746, -7.504], [5.795, 7.749, -7.486], [1.948, 3.831, -7.478], [5.778, 3.818, -7.439], [3.852, -0.008, -6.139], [3.853, 3.854, -6.1], [3.851, 7.72, -6.134], [-0.009, -0.002, -6.146], [0.016, 3.84, -6.114], [0.003, 7.724, -6.114], [3.854, 1.927, -4.769], [3.854, 5.781, -4.769], [3.854, 9.634, -4.769], [0.0, 1.927, -4.769], [0.0, 5.781, -4.769], [0.0, 9.634, -4.769], [5.781, 9.634, -3.406], [5.781, 1.927, -3.406], [5.781, 5.781, -3.406], [1.927, 9.634, -3.406], [1.927, 1.927, -3.406], [1.927, 5.781, -3.406], [5.781, 0.0, -2.044], [5.781, 3.854, -2.044], [5.781, 7.708, -2.044], [1.927, 0.0, -2.044], [1.927, 3.854, -2.044], [1.927, 7.708, -2.044], [0.0, 7.708, -0.681], [0.0, 0.0, -0.681], [0.0, 3.854, -0.681], [3.854, 7.708, -0.681], [3.854, 0.0, -0.681], [3.854, 3.854, -0.681], [0.0, 9.634, 0.681], [0.0, 1.927, 0.681], [0.0, 5.781, 0.681], [3.854, 9.634, 0.681], [3.854, 1.927, 0.681], [3.854, 5.781, 0.681], [1.927, 5.781, 2.044], [1.927, 9.634, 2.044], [1.927, 1.927, 2.044], [5.781, 5.781, 2.044], [5.781, 9.634, 2.044], [5.781, 1.927, 2.044], [1.927, 7.708, 3.406], [1.927, 0.0, 3.406], [1.927, 3.854, 3.406], [5.781, 7.708, 3.406], [5.781, 0.0, 3.406], [5.781, 3.854, 3.406], [3.854, 3.854, 4.769], [3.854, 7.708, 4.769], [3.854, 0.0, 4.769], [7.708, 3.854, 4.769], [7.708, 7.708, 4.769], [7.708, 0.0, 4.769], [3.842, 5.785, 6.152], [3.896, 9.644, 6.13], [3.833, 1.911, 6.133], [7.715, 5.783, 6.186], [7.772, 9.632, 6.138], [7.636, 1.927, 6.054], [1.819, 1.893, 7.378], [5.832, 9.742, 7.474], [5.792, 1.899, 7.495], [5.76, 5.853, 7.538], [2.005, 9.626, 7.533], [1.946, 5.706, 7.579], [5.571, 3.846, 8.79], [1.831, 0.045, 8.784], [5.901, 7.874, 8.857], [1.789, 3.68, 8.883], [2.154, 7.656, 8.936], [5.907, 0.024, 8.957], [3.791, 0.441, 9.945], [7.432, 3.824, 10.108], [0.106, 8.33, 10.147], [3.758, 3.097, 10.204], [4.238, 8.169, 10.497], [0.186, 11.213, 10.519], [2.058, 6.849, 11.336], [7.488, 5.869, 11.352], [3.309, 10.23, 11.488], [3.326, 4.864, 11.746], [6.644, 2.486, 12.08], [6.46, 8.405, 12.457], [0.976, 9.455, 12.5], [4.765, 0.83, 12.52], [1.101, 3.756, 12.583], [4.987, 6.51, 12.671], [2.51, 1.747, 12.851], [0.28, 0.852, 13.381], [4.156, 9.356, 13.552], [4.068, 3.521, 13.58], [0.133, 6.586, 13.681], [6.387, 10.506, 13.652], [6.416, 4.48, 13.766], [2.531, 7.447, 13.802], [1.822, 10.662, 14.63], [1.823, 4.749, 14.78], [5.708, 1.79, 14.786], [5.684, 7.553, 14.956], [0.479, 2.614, 15.226], [4.125, 11.368, 15.197], [4.18, 5.519, 15.245], [0.371, 8.564, 15.253], [7.209, 11.381, 16.128], [3.309, 8.515, 16.137], [7.18, 5.577, 16.17], [3.334, 2.649, 16.097], [5.618, 9.494, 16.591], [1.784, 6.574, 16.592], [5.654, 3.636, 16.624], [1.796, 0.741, 16.69], [0.977, 3.737, 17.509], [4.848, 0.836, 17.489], [0.989, 9.511, 17.523], [4.827, 6.6, 17.524], [7.18, 1.765, 17.882], [3.327, 10.429, 17.883], [7.154, 7.557, 17.875], [3.312, 4.618, 17.827], [6.377, 10.513, 18.834], [2.509, 7.61, 18.829], [6.376, 4.753, 18.848], [2.522, 1.882, 18.855], [1.016, 11.396, 19.262], [4.868, 8.481, 19.253], [1.03, 5.58, 19.294], [4.886, 2.717, 19.267], [0.207, 8.568, 20.246], [4.075, 5.645, 20.226], [0.221, 2.816, 20.238], [4.084, 11.439, 20.195], [6.392, 6.598, 20.649], [2.539, 3.723, 20.657], [6.402, 0.846, 20.561], [2.539, 9.497, 20.551], [1.746, 0.87, 21.48], [5.6, 9.505, 21.494], [1.728, 6.674, 21.507], [5.603, 3.796, 21.528], [0.207, 10.502, 21.972], [4.016, 7.612, 21.903], [0.207, 4.758, 22.061], [4.07, 1.841, 21.902]]}, "structure_relaxed_in_r2scan": {"lattice_angstrom": [[7.707, 0.0, 0.0], [0.0, 11.561, 0.0], [1.548, 1.104, 39.875]], "species": ["Ge", "Ge", "Ge", "Ge", "Ge", "Ge", "Ge", "Ge", "Ge", "Ge", "Ge", "Ti", "Ti", "Ge", "Ti", "Ti", "Ti", "Ti", "Ti", "Ti", "P", "P", "P", "P", "Ti", "P", "P", "P", "Ga", "Ga", "Ga", "Ga", "Ga", "Ga", "P", "P", "P", "P", "P", "P", "Ga", "Ga", "Ga", "Ga", "Ga", "Ga", "P", "P", "P", "P", "P", "P", "Ga", "Ga", "Ga", "Ga", "Ga", "Ga", "P", "P", "P", "P", "P", "P", "Ga", "Ga", "Ga", "Ga", "Ga", "Ga", "P", "P", "P", "P", "P", "P", "Ga", "Ga", "Ga", "Ga", "Ga", "Ga", "P", "P", "P", "P", "P", "P", "Ga", "Ga", "Ga", "Ga", "Ga", "Ga", "P", "P", "P", "P", "P", "P", "Ga", "Ga", "Ga", "Ga", "Ga", "Ga", "P", "P", "P", "P", "P", "P", "Ga", "Ga", "Ga", "Ga", "Ga", "Ga", "P", "P", "P", "P", "P", "P", "Ga", "Ga", "Ga", "Ga", "Ga", "Ga", "Ti", "P", "P", "P", "P", "P", "Ti", "Ti", "Ti", "Ti", "P", "Ti", "Ti", "Ti", "Ti", "Ge", "Ge", "Ge", "Ge", "Ge", "Ge", "Ge", "Ge", "Ge", "Ge", "Ge", "Ge", "Ge", "Ge", "Ge", "Ti", "Ti", "Ti", "Ti", "Ti", "Ti", "Ti", "Ti", "Ge", "Ge", "Ge", "Ge", "Ge", "Ge", "Ge", "Ge", "Ge", "Ge", "Ge", "Ge", "Ge", "Ge", "Ge", "Ge", "Ti", "Ti", "Ti", "Ti", "Ti", "Ti", "Ti", "Ti", "Ge", "Ge", "Ge", "Ge"], "cartesian_positions_angstrom": [[1.739, 9.414, -17.038], [5.668, 0.775, -17.038], [5.651, 6.526, -16.951], [1.745, 3.74, -16.922], [4.092, 10.394, -16.73], [0.297, 1.643, -16.62], [7.953, 7.307, -16.397], [4.094, 4.487, -16.43], [3.382, 7.512, -15.655], [3.393, 1.853, -15.646], [7.273, 4.71, -15.42], [1.92, 11.357, -15.291], [5.62, 8.576, -15.32], [7.237, 10.474, -15.31], [5.767, 2.668, -15.249], [1.887, 5.608, -14.929], [1.173, 8.642, -14.492], [4.885, 11.394, -14.436], [5.031, 5.626, -14.39], [1.068, 2.529, -14.386], [3.397, 9.574, -14.247], [6.984, 0.917, -13.882], [5.901, 7.512, -13.067], [1.867, 0.415, -12.924], [3.677, 2.025, -13.12], [2.086, 4.102, -12.894], [5.703, 3.757, -12.91], [2.015, 7.185, -12.829], [4.055, 11.382, -11.785], [3.994, 7.615, -11.634], [-0.007, 0.116, -11.605], [0.024, 7.604, -11.604], [0.004, 3.862, -11.593], [3.911, 3.991, -11.332], [7.659, 9.643, -10.354], [3.844, 9.59, -10.305], [3.826, 1.853, -10.276], [7.659, 1.967, -10.185], [7.708, 5.75, -10.167], [3.924, 5.863, -10.05], [1.887, 9.652, -8.946], [5.769, 9.632, -8.914], [5.729, 1.946, -8.859], [1.913, 1.901, -8.877], [1.922, 5.784, -8.809], [5.845, 5.771, -8.742], [5.766, 11.554, -7.526], [1.918, 11.542, -7.518], [1.914, 7.745, -7.514], [5.796, 7.743, -7.481], [1.936, 3.832, -7.494], [5.778, 3.831, -7.446], [3.847, -0.007, -6.143], [3.845, 3.852, -6.112], [3.848, 7.718, -6.139], [-0.012, -0.003, -6.146], [0.013, 3.843, -6.12], [0.008, 7.721, -6.121], [3.854, 1.927, -4.769], [3.854, 5.781, -4.769], [3.854, 9.634, -4.769], [0.0, 1.927, -4.769], [0.0, 5.781, -4.769], [0.0, 9.634, -4.769], [5.781, 9.634, -3.406], [5.781, 1.927, -3.406], [5.781, 5.781, -3.406], [1.927, 9.634, -3.406], [1.927, 1.927, -3.406], [1.927, 5.781, -3.406], [5.781, 0.0, -2.044], [5.781, 3.854, -2.044], [5.781, 7.708, -2.044], [1.927, 0.0, -2.044], [1.927, 3.854, -2.044], [1.927, 7.708, -2.044], [0.0, 7.708, -0.681], [0.0, 0.0, -0.681], [0.0, 3.854, -0.681], [3.854, 7.708, -0.681], [3.854, 0.0, -0.681], [3.854, 3.854, -0.681], [0.0, 9.634, 0.681], [0.0, 1.927, 0.681], [0.0, 5.781, 0.681], [3.854, 9.634, 0.681], [3.854, 1.927, 0.681], [3.854, 5.781, 0.681], [1.927, 5.781, 2.044], [1.927, 9.634, 2.044], [1.927, 1.927, 2.044], [5.781, 5.781, 2.044], [5.781, 9.634, 2.044], [5.781, 1.927, 2.044], [1.927, 7.708, 3.406], [1.927, 0.0, 3.406], [1.927, 3.854, 3.406], [5.781, 7.708, 3.406], [5.781, 0.0, 3.406], [5.781, 3.854, 3.406], [3.854, 3.854, 4.769], [3.854, 7.708, 4.769], [3.854, 0.0, 4.769], [7.708, 3.854, 4.769], [7.708, 7.708, 4.769], [7.708, 0.0, 4.769], [3.826, 5.784, 6.152], [3.88, 9.646, 6.124], [3.83, 1.914, 6.129], [7.695, 5.787, 6.193], [7.756, 9.637, 6.138], [7.633, 1.927, 6.052], [1.816, 1.904, 7.371], [5.812, 9.738, 7.472], [5.785, 1.891, 7.486], [5.731, 5.854, 7.55], [1.99, 9.643, 7.532], [1.927, 5.733, 7.586], [5.572, 3.831, 8.79], [1.835, 0.065, 8.791], [5.846, 7.87, 8.863], [1.778, 3.696, 8.863], [2.143, 7.693, 8.937], [5.901, 0.025, 8.948], [3.799, 0.493, 9.959], [7.434, 3.794, 10.124], [0.087, 8.26, 10.14], [3.743, 3.124, 10.167], [4.199, 8.173, 10.539], [0.164, 11.173, 10.49], [2.036, 6.785, 11.35], [7.469, 5.849, 11.33], [3.305, 10.286, 11.493], [3.295, 4.801, 11.784], [6.67, 2.406, 12.063], [6.452, 8.357, 12.476], [0.922, 9.469, 12.498], [4.78, 0.774, 12.576], [1.098, 3.722, 12.607], [4.936, 6.48, 12.662], [2.513, 1.679, 13.2], [0.275, 0.809, 13.415], [4.138, 9.329, 13.518], [4.052, 3.519, 13.629], [0.127, 6.543, 13.691], [6.369, 10.449, 13.722], [6.392, 4.466, 13.708], [2.501, 7.417, 13.788], [1.822, 10.575, 14.649], [1.794, 4.698, 14.815], [5.672, 1.746, 14.81], [5.663, 7.522, 14.945], [0.351, 2.628, 15.24], [4.105, 11.325, 15.215], [4.143, 5.53, 15.265], [0.34, 8.523, 15.281], [7.21, 11.36, 16.144], [3.3, 8.502, 16.162], [7.17, 5.582, 16.161], [3.309, 2.678, 16.138], [5.632, 9.459, 16.592], [1.812, 6.537, 16.604], [5.664, 3.622, 16.608], [1.803, 0.717, 16.657], [1.001, 3.733, 17.488], [4.861, 0.842, 17.47], [1.015, 9.524, 17.532], [4.845, 6.607, 17.546], [7.204, 1.753, 17.909], [3.351, 10.428, 17.902], [7.186, 7.547, 17.881], [3.344, 4.616, 17.867], [6.415, 10.506, 18.838], [2.554, 7.6, 18.844], [6.42, 4.722, 18.849], [2.564, 1.858, 18.85], [1.039, 11.401, 19.29], [4.896, 8.501, 19.285], [1.046, 5.595, 19.286], [4.906, 2.718, 19.281], [0.251, 8.588, 20.236], [4.128, 5.666, 20.218], [0.263, 2.823, 20.241], [4.132, 11.449, 20.206], [6.459, 6.594, 20.639], [2.598, 3.728, 20.64], [6.465, 0.839, 20.594], [2.593, 9.494, 20.581], [1.812, 0.894, 21.512], [5.669, 9.534, 21.539], [1.796, 6.699, 21.499], [5.672, 3.816, 21.531], [0.294, 10.504, 21.995], [4.11, 7.62, 21.904], [0.296, 4.756, 22.047], [4.146, 1.863, 21.916]]}}, {"contact_face": "(100)", "contact_strains_percent": [-0.0, -1.5], "area_angstrom2": 74.3, "formula": "Ga40Ge41P46Ti23", "electron_barrier_eV": 1.02, "hole_barrier_eV": 1.21, "interface_energy_J_per_m2": 1.27, "rough_electron_barriers_at_the_semiconductors_upper_and_lower_faces_from_the_field_in_its_middle_eV": [1.13, 0.91], "k_mesh": [4, 4, 1], "largest_force_eV_per_angstrom": 0.058, "relaxation_settled": true, "thickest_mixed_layer_angstrom": 0.6, "contact_atoms": 64, "contact_atoms_over_3.6_angstrom_from_the_semiconductors": 40, "structure_from_the_learned_potential": {"lattice_angstrom": [[3.854, 7.707, 0.0], [-7.707, 3.854, 0.0], [-3.719, 2.292, 37.584]], "species": ["Ti", "Ge", "Ge", "Ti", "Ge", "Ge", "Ti", "Ge", "Ge", "Ge", "Ge", "Ti", "Ge", "Ti", "Ti", "Ge", "P", "P", "Ti", "P", "P", "P", "Ga", "Ga", "Ga", "Ga", "Ga", "P", "P", "P", "P", "P", "Ga", "Ga", "Ga", "Ga", "Ga", "P", "P", "P", "P", "P", "Ga", "Ga", "Ga", "Ga", "Ga", "P", "P", "P", "P", "P", "Ga", "Ga", "Ga", "Ga", "Ga", "P", "P", "P", "P", "P", "Ga", "Ga", "Ga", "Ga", "Ga", "P", "P", "P", "P", "P", "Ga", "Ga", "Ga", "Ga", "Ga", "P", "P", "P", "P", "P", "Ga", "Ga", "Ga", "Ga", "Ga", "P", "P", "P", "P", "P", "Ga", "Ga", "Ga", "Ga", "Ga", "P", "P", "P", "P", "P", "Ge", "Ge", "Ti", "Ti", "P", "Ge", "Ti", "Ti", "Ge", "Ge", "Ge", "Ge", "Ti", "Ge", "Ge", "Ti", "Ge", "Ge", "Ge", "Ge", "Ge", "Ge", "Ti", "Ti", "Ti", "Ti", "Ge", "Ge", "Ge", "Ge", "Ge", "Ge", "Ge", "Ge", "Ti", "Ti", "Ti", "Ti", "Ge", "Ge", "Ge", "Ge", "Ge", "Ge", "Ge", "Ge", "Ti", "Ti"], "cartesian_positions_angstrom": [[-5.953, 3.386, -14.316], [1.066, 7.951, -14.264], [-3.223, 8.63, -14.106], [-0.174, 5.308, -14.229], [-1.409, 2.785, -14.054], [-4.925, 5.774, -13.77], [2.768, 6.305, -12.984], [-1.818, 6.751, -12.919], [1.455, 3.942, -12.787], [-0.714, 9.52, -12.823], [0.131, 0.928, -12.915], [-3.134, 4.205, -12.592], [0.553, 6.814, -11.87], [-3.971, 7.412, -11.786], [-2.164, 1.447, -11.746], [-0.71, 3.974, -11.431], [-3.87, 9.5, -10.525], [-0.099, 1.939, -10.32], [-1.344, 7.946, -10.541], [-3.713, 5.584, -10.294], [-3.822, 2.306, -10.159], [-0.072, 5.698, -9.894], [-5.736, 5.791, -9.016], [-2.087, 9.946, -8.954], [2.079, 5.697, -8.877], [-1.933, 1.935, -8.758], [-2.079, 5.706, -8.644], [-1.915, 7.818, -7.586], [1.933, 7.652, -7.521], [-5.75, 7.65, -7.525], [-5.838, 3.972, -7.481], [-1.917, 3.81, -7.356], [0.004, 7.706, -6.156], [-3.889, 3.847, -6.096], [-3.841, 7.712, -6.148], [-0.048, 0.009, -6.108], [0.062, 3.852, -6.1], [-3.854, 1.927, -4.769], [-3.854, 5.781, -4.769], [-3.854, 9.634, -4.769], [0.0, 1.927, -4.769], [0.0, 5.781, -4.769], [1.927, 5.781, -3.406], [-1.927, 1.927, -3.406], [-1.927, 5.781, -3.406], [-1.927, 9.634, -3.406], [-5.781, 5.781, -3.406], [1.927, 7.708, -2.044], [-1.927, 3.854, -2.044], [-1.927, 7.708, -2.044], [-5.781, 3.854, -2.044], [1.927, 3.854, -2.044], [-3.854, 7.708, -0.681], [0.0, 0.0, -0.681], [0.0, 3.854, -0.681], [0.0, 7.708, -0.681], [-3.854, 3.854, -0.681], [-3.854, 9.634, 0.681], [0.0, 1.927, 0.681], [0.0, 5.781, 0.681], [0.0, 9.634, 0.681], [-3.854, 5.781, 0.681], [-1.927, 5.781, 2.044], [-1.927, 9.634, 2.044], [-5.781, 5.781, 2.044], [1.927, 5.781, 2.044], [-1.927, 1.927, 2.044], [-1.927, 7.708, 3.406], [-5.781, 3.854, 3.406], [1.927, 3.854, 3.406], [1.927, 7.708, 3.406], [-1.927, 3.854, 3.406], [0.0, 3.854, 4.769], [0.0, 7.708, 4.769], [-3.854, 3.854, 4.769], [-3.854, 7.708, 4.769], [-3.854, 11.561, 4.769], [0.0, 5.779, 6.126], [0.007, 9.643, 6.143], [-3.855, 5.766, 6.135], [-3.862, 9.645, 6.128], [-0.001, 1.92, 6.137], [-1.936, 9.665, 7.481], [-1.922, 5.745, 7.484], [1.921, 5.807, 7.49], [-5.781, 5.753, 7.496], [-1.916, 1.933, 7.513], [-1.959, 7.703, 8.78], [-5.76, 7.71, 8.812], [1.866, 7.716, 8.888], [-5.784, 3.848, 8.908], [-1.831, 3.852, 8.906], [-3.847, 7.704, 10.14], [-0.133, 7.73, 10.2], [-3.783, 3.799, 10.205], [3.793, 7.727, 10.242], [0.154, 3.855, 10.286], [-3.732, 5.757, 11.565], [-4.031, 9.609, 11.59], [-0.133, 5.835, 11.634], [0.006, 9.599, 11.638], [-0.046, 1.937, 11.711], [-5.646, 5.111, 12.758], [-2.068, 10.171, 12.768], [-3.887, 7.663, 13.149], [-1.98, 1.71, 13.311], [0.819, 6.959, 13.335], [-1.136, 4.332, 13.352], [-0.888, 8.562, 14.447], [0.84, 2.77, 14.435], [2.056, 5.165, 14.368], [-2.224, 6.25, 14.45], [-3.497, 3.333, 14.576], [-0.34, 0.286, 14.597], [-5.774, 3.766, 15.624], [-4.561, 6.249, 15.576], [-3.231, 9.018, 15.562], [-0.041, 5.709, 15.707], [1.26, 8.229, 15.845], [-1.272, 3.14, 15.855], [-4.229, 2.19, 17.032], [1.606, 4.112, 16.962], [-1.688, 7.277, 16.96], [0.319, 1.449, 17.022], [2.867, 6.619, 17.016], [-2.94, 4.742, 16.994], [-3.89, 7.615, 18.249], [-1.956, 1.835, 18.288], [0.612, 6.965, 18.29], [-5.111, 5.102, 18.303], [-0.698, 4.399, 18.31], [-2.652, 10.134, 18.297], [-2.279, 6.086, 19.582], [-0.352, 0.273, 19.577], [-3.547, 3.408, 19.583], [2.215, 5.297, 19.584], [0.925, 2.785, 19.541], [-0.992, 8.598, 19.534], [-5.815, 3.773, 20.814], [-0.031, 5.686, 20.825], [-1.252, 3.185, 20.92], [-3.194, 8.884, 20.856], [1.207, 8.224, 20.832], [-4.589, 6.306, 20.891], [-4.222, 2.208, 22.109], [1.521, 4.116, 22.161], [-1.602, 7.202, 22.205], [0.29, 1.43, 22.168], [2.841, 6.621, 22.034], [-2.93, 4.745, 22.129]]}, "structure_relaxed_in_r2scan": {"lattice_angstrom": [[3.854, 7.707, 0.0], [-7.707, 3.854, 0.0], [-3.72, 2.312, 37.54]], "species": ["Ti", "Ge", "Ge", "Ti", "Ge", "Ge", "Ti", "Ge", "Ge", "Ge", "Ge", "Ti", "Ge", "Ti", "Ti", "Ge", "P", "P", "Ti", "P", "P", "P", "Ga", "Ga", "Ga", "Ga", "Ga", "P", "P", "P", "P", "P", "Ga", "Ga", "Ga", "Ga", "Ga", "P", "P", "P", "P", "P", "Ga", "Ga", "Ga", "Ga", "Ga", "P", "P", "P", "P", "P", "Ga", "Ga", "Ga", "Ga", "Ga", "P", "P", "P", "P", "P", "Ga", "Ga", "Ga", "Ga", "Ga", "P", "P", "P", "P", "P", "Ga", "Ga", "Ga", "Ga", "Ga", "P", "P", "P", "P", "P", "Ga", "Ga", "Ga", "Ga", "Ga", "P", "P", "P", "P", "P", "Ga", "Ga", "Ga", "Ga", "Ga", "P", "P", "P", "P", "P", "Ge", "Ge", "Ti", "Ti", "P", "Ge", "Ti", "Ti", "Ge", "Ge", "Ge", "Ge", "Ti", "Ge", "Ge", "Ti", "Ge", "Ge", "Ge", "Ge", "Ge", "Ge", "Ti", "Ti", "Ti", "Ti", "Ge", "Ge", "Ge", "Ge", "Ge", "Ge", "Ge", "Ge", "Ti", "Ti", "Ti", "Ti", "Ge", "Ge", "Ge", "Ge", "Ge", "Ge", "Ge", "Ge", "Ti", "Ti"], "cartesian_positions_angstrom": [[-5.95, 3.366, -14.314], [1.05, 7.965, -14.233], [-3.274, 8.585, -14.129], [-0.178, 5.305, -14.222], [-1.42, 2.788, -14.015], [-4.896, 5.735, -13.768], [2.771, 6.296, -12.98], [-1.809, 6.769, -12.926], [1.431, 3.905, -12.786], [-0.799, 9.493, -12.789], [0.173, 0.914, -12.91], [-3.144, 4.19, -12.52], [0.589, 6.804, -11.835], [-3.984, 7.408, -11.792], [-2.11, 1.387, -11.701], [-0.73, 3.961, -11.393], [-3.891, 9.513, -10.545], [-0.091, 1.936, -10.291], [-1.314, 7.972, -10.584], [-3.664, 5.612, -10.28], [-3.828, 2.434, -10.31], [-0.053, 5.682, -9.885], [-5.701, 5.807, -9.023], [-2.058, 9.907, -8.992], [2.103, 5.704, -8.884], [-1.98, 1.948, -8.81], [-2.038, 5.755, -8.628], [-1.918, 7.832, -7.549], [1.919, 7.674, -7.529], [-5.748, 7.66, -7.518], [-5.828, 3.956, -7.515], [-1.926, 3.81, -7.377], [-0.002, 7.705, -6.155], [-3.896, 3.845, -6.114], [-3.842, 7.713, -6.146], [-0.039, 0.014, -6.134], [0.05, 3.848, -6.116], [-3.854, 1.927, -4.769], [-3.854, 5.781, -4.769], [-3.854, 9.634, -4.769], [0.0, 1.927, -4.769], [0.0, 5.781, -4.769], [1.927, 5.781, -3.406], [-1.927, 1.927, -3.406], [-1.927, 5.781, -3.406], [-1.927, 9.634, -3.406], [-5.781, 5.781, -3.406], [1.927, 7.708, -2.044], [-1.927, 3.854, -2.044], [-1.927, 7.708, -2.044], [-5.781, 3.854, -2.044], [1.927, 3.854, -2.044], [-3.854, 7.708, -0.681], [0.0, 0.0, -0.681], [0.0, 3.854, -0.681], [0.0, 7.708, -0.681], [-3.854, 3.854, -0.681], [-3.854, 9.634, 0.681], [0.0, 1.927, 0.681], [0.0, 5.781, 0.681], [0.0, 9.634, 0.681], [-3.854, 5.781, 0.681], [-1.927, 5.781, 2.044], [-1.927, 9.634, 2.044], [-5.781, 5.781, 2.044], [1.927, 5.781, 2.044], [-1.927, 1.927, 2.044], [-1.927, 7.708, 3.406], [-5.781, 3.854, 3.406], [1.927, 3.854, 3.406], [1.927, 7.708, 3.406], [-1.927, 3.854, 3.406], [0.0, 3.854, 4.769], [0.0, 7.708, 4.769], [-3.854, 3.854, 4.769], [-3.854, 7.708, 4.769], [-3.854, 11.561, 4.769], [0.005, 5.782, 6.118], [0.006, 9.643, 6.139], [-3.85, 5.768, 6.134], [-3.86, 9.645, 6.13], [-0.001, 1.921, 6.132], [-1.935, 9.665, 7.49], [-1.91, 5.749, 7.484], [1.918, 5.811, 7.494], [-5.78, 5.756, 7.496], [-1.918, 1.934, 7.514], [-1.95, 7.701, 8.788], [-5.768, 7.712, 8.81], [1.867, 7.72, 8.889], [-5.782, 3.857, 8.909], [-1.817, 3.854, 8.894], [-3.856, 7.695, 10.135], [-0.122, 7.738, 10.226], [-3.769, 3.817, 10.198], [3.798, 7.729, 10.257], [0.153, 3.836, 10.313], [-3.741, 5.78, 11.571], [-4.02, 9.59, 11.576], [-0.14, 5.827, 11.645], [0.019, 9.64, 11.626], [-0.03, 1.916, 11.74], [-5.589, 5.084, 12.849], [-2.082, 10.098, 12.79], [-3.87, 7.676, 13.178], [-1.968, 1.728, 13.286], [0.744, 6.971, 13.371], [-1.128, 4.348, 13.341], [-0.891, 8.551, 14.505], [0.835, 2.783, 14.443], [2.047, 5.19, 14.37], [-2.227, 6.233, 14.476], [-3.507, 3.398, 14.5], [-0.36, 0.242, 14.54], [-5.775, 3.776, 15.564], [-4.56, 6.293, 15.62], [-3.234, 8.973, 15.613], [-0.036, 5.716, 15.75], [1.282, 8.25, 15.819], [-1.297, 3.11, 15.83], [-4.215, 2.209, 17.01], [1.587, 4.099, 16.98], [-1.661, 7.31, 16.986], [0.306, 1.426, 17.003], [2.86, 6.601, 16.973], [-2.932, 4.766, 16.989], [-3.891, 7.618, 18.244], [-1.95, 1.841, 18.28], [0.62, 6.962, 18.292], [-5.124, 5.078, 18.287], [-0.692, 4.395, 18.3], [-2.647, 10.158, 18.283], [-2.277, 6.075, 19.557], [-0.366, 0.262, 19.569], [-3.548, 3.415, 19.572], [2.214, 5.295, 19.582], [0.918, 2.771, 19.538], [-0.993, 8.593, 19.52], [-5.815, 3.774, 20.782], [-0.037, 5.709, 20.798], [-1.267, 3.191, 20.887], [-3.205, 8.89, 20.828], [1.203, 8.239, 20.827], [-4.562, 6.329, 20.86], [-4.229, 2.225, 22.083], [1.487, 4.098, 22.12], [-1.602, 7.243, 22.162], [0.297, 1.453, 22.118], [2.833, 6.615, 22.015], [-2.923, 4.75, 22.142]]}}], "notes_on_the_results": {"notes": ["in cells 1 and 2 the two interfaces together are rich in the semiconductor's anions, as the search could choose among a face's endings and add atoms; a real contact with fewer to draw on could have another barrier", "in 1 of its 2 cells the two crystals have mixed, so the interface isn't abrupt: the barrier there is that of the mixed layer found, and not of the contact's own crystal and face, and the interface energy includes the heat of that reaction, as far as this thin cell and short search let it go", "the search could add or remove atoms at the chemical potentials given, as if from a reservoir, and the interface energy includes what that gained; had the two crystals been their only source, with pure elements left over, the same cells would give 1.59 J/m², or less if those elements reacted in turn"]}, "run_times": ["structure search with the learned potential PET-MAD, 2 runs (150 to 196 atoms): 560 to 1,010 s each on 16 vCPUs (AMD EPYC).", "r²SCAN relaxation in our DFT code, 2 runs (150 to 196 atoms): 198 to 677 s each on 16 vCPUs (AMD EPYC).", "r²SCAN single point in our DFT code (196 atoms): 485 s on 60 vCPUs (AMD EPYC).", "r²SCAN single point in our DFT code (150 atoms): 689 s on 16 vCPUs (Intel Xeon)."]}